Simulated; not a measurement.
{"series": "Capture at the levels of Pd_Si in SiGe, ordered as zinc blende (the real alloy is random)", "what_changes": "the charge", "about": "These values are gathered from the members' own records, and the series may have further members that aren't given here. A pair of members is compared in the methods that have both. The methods disagree on it if two put it in opposite orders, each by more than any stated margin, and it's otherwise too close to tell if one is within that margin. Signs are counted likewise. A percentage is null where the mean size is within the margin. Agreement between methods doesn't show that they're right.", "quantities": [{"quantity": "the level above the valence band, in eV", "methods_and_checks": ["DFT, in supercells of 120 to 224 sites, with the screened hybrid HSE06, r²SCAN with 1/ε∞ of exact exchange (DD-r²SCAN), the middle-range hybrid HISS and plain r²SCAN. Each has its own band edges and its own curves, along the line between the two charges' minima. A small v is a vacancy. HSE06's levels passed their lab check, missing 55 measured ones, mostly in Si, Ge and GaN, by 0.13 eV on average (10% of the gap), while HISS's and r²SCAN's failed it. HSE06's differences within a host missed by 0.14 eV, nearly their own mean size, its only three in oxides were about 0.4 eV too shallow, and no gate oxide or silicon nitride was checked."], "members": [{"member": "(+1/0)", "note": "Its own record has further notes."}, {"member": "(0/-1)", "note": "Its own record has further notes."}, {"member": "(-1/-2)", "note": "Its own record has further notes. It's outside the gap in r²SCAN.", "HSE06": 1.05, "DD-r²SCAN": 1.05, "HISS": 1.25, "r²SCAN": 0.87}]}, {"quantity": "the mean of the two charges' relaxation energies, in eV", "methods_and_checks": ["DFT, in supercells of 120 to 224 sites, with the screened hybrid HSE06, r²SCAN with 1/ε∞ of exact exchange (DD-r²SCAN), the middle-range hybrid HISS and plain r²SCAN. Each has its own band edges and its own curves, along the line between the two charges' minima. A small v is a vacancy. These missed their lab check: 20 in HSE06, mostly in GaN, were too large by 0.17 eV on average (53% of their mean), as an offset and not a factor, though changes within a host were good to 28%."], "members": [{"member": "(+1/0)", "note": "Its own record has further notes.", "HSE06": 0.13, "DD-r²SCAN": 0.11, "HISS": 0.2, "r²SCAN": 0.1}, {"member": "(0/-1)", "note": "Its own record has further notes.", "DD-r²SCAN": 0.14, "r²SCAN": 0.11}, {"member": "(-1/-2)", "note": "Its own record has further notes.", "HSE06": 0.14, "DD-r²SCAN": 0.13, "r²SCAN": 0.08}]}, {"quantity": "the classical barrier to capturing an electron, in eV, where the level is in the gap and the curves give one under 2.5", "methods_and_checks": ["DFT, in supercells of 120 to 224 sites, with the screened hybrid HSE06, r²SCAN with 1/ε∞ of exact exchange (DD-r²SCAN), the middle-range hybrid HISS and plain r²SCAN. Each has its own band edges and its own curves, along the line between the two charges' minima. A small v is a vacancy. These missed their lab check: half of 16 in HSE06 were 0.12 to 2.3 eV where the measured activation energy is under 0.09, so a high one doesn't show that the real capture is slow."], "members": [{"member": "(+1/0)", "note": "Its own record has further notes. HSE06's is not found, as too few points count."}, {"member": "(0/-1)", "note": "Its own record has further notes. HSE06's and DD-r²SCAN's rest on an extended curve."}, {"member": "(-1/-2)", "note": "Its own record has further notes.", "HSE06": 0.02, "DD-r²SCAN": 0.01, "HISS": 0.0}]}, {"quantity": "the classical barrier to capturing a hole, in eV, where the level is in the gap and the curves give one under 2.5", "methods_and_checks": ["DFT, in supercells of 120 to 224 sites, with the screened hybrid HSE06, r²SCAN with 1/ε∞ of exact exchange (DD-r²SCAN), the middle-range hybrid HISS and plain r²SCAN. Each has its own band edges and its own curves, along the line between the two charges' minima. A small v is a vacancy. These missed their lab check: half of 16 in HSE06 were 0.12 to 2.3 eV where the measured activation energy is under 0.09, so a high one doesn't show that the real capture is slow."], "members": [{"member": "(+1/0)", "note": "Its own record has further notes. HSE06's, DD-r²SCAN's, HISS's and r²SCAN's rest on an extended curve.", "HSE06": 0.02, "DD-r²SCAN": 0.05, "HISS": 0.08, "r²SCAN": 0.01}, {"member": "(0/-1)", "note": "Its own record has further notes. HSE06's is not found, as the level stops moving. r²SCAN's rests on an extended curve."}, {"member": "(-1/-2)", "note": "Its own record has further notes. HSE06's, DD-r²SCAN's and HISS's rest on an extended curve."}]}]}